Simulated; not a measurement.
{"formula": "CuHfF6", "space_group": "C2/m", "property": "lattice thermal conductivity", "of": {"temperature_K": 300}, "method": {"name": "harmonic phonons by finite displacements in r²SCAN", "program": "Our DFT code for the forces and phonopy 4.13 for the interpolation, with our own scripts for the force constants and sums", "known_error": "In our tests of r²SCAN, 11 of 136 crystals with a measured structure had an imaginary mode, and in 7 crystals whose lowest mode was at 20i to 73i cm⁻¹, VASP's lay within 9 cm⁻¹ of it."}, "notes": ["Its magnetic state has less symmetry than its space group, as has any distortion that comes with it, which can split modes, and where it makes two kinds of one named point, the softer is listed.", "Wavevectors q are in the reciprocal axes of the conventional cell.", "The values leave out spin–orbit coupling.", "The remaining notes are on the crystal's structure and ground state.", "r²SCAN can choose the wrong magnetic order, or give one to a crystal that really has none."], "caution": "The crystal's structure or ground state is in some doubt; see the notes after the results.", "values": {"conductivity_W_per_m_K": null}, "structure": {"cell": {"a": 7.728, "b": 7.902, "c": 5.583, "beta": 132.77}, "sites": [["Cu", "2a", 0, 0, 0], ["Hf", "2b", 0, 0.5, 0], ["F", "4g", 0, 0.2459, 0], ["F", "4i", 0.2003, 0, 0.9131], ["F", "4i", 0.3095, 0, 0.5248]], "relaxed_in": "r²SCAN", "starting_structure": "a calculated one, made by putting other elements into a structure from the Materials Project or the Crystallography Open Database and relaxing it with the learned potential PET-OMat"}, "ground_state": {"method": "r²SCAN", "program": "our DFT code", "energy_above_hull_meV_per_atom": 47, "magnetic_order": "antiferromagnetic"}, "notes_on_the_results": {"notes": ["No conductivity was calculated, since the Boltzmann equation needs every phonon to be real.", "There are imaginary modes at 7 of the 8 wavevectors that were calculated. The lowest calculated mode is 47i cm⁻¹ at q = (1/2, 1/2, 0). It has 68% of its kinetic energy on F and 32% on Hf. F moves furthest. So the crystal would distort at 0 K, unless zero-point motion prevents it. Heat can make such a structure stable, which harmonic phonons can't show.", "The remaining notes are on the crystal's structure and ground state.", "Started from a learned potential's guess instead, DFT relaxes the crystal into another form, with space group P-1 and 14.12 Å³ per atom, which is 6 meV per atom lower, and which the energy above the hull doesn't count.", "Without a U, the gap in r²SCAN of a compound with moments on an open d shell can be several times too narrow."]}, "run_times": {"this_property": ["Our DFT code, r²SCAN single point, 124 runs (spin-polarised): from 20 s (16 atoms, 96 k-points) to 76 s (32 atoms, 48 k-points) on 16 vCPUs (AMD EPYC), summing to 1.7 h.", "Our DFT code, PBEsol+U single point, 4 runs (16 atoms, spin-polarised): from 12 s (24 k-points, light settings) to 21 s (32 k-points) on 4 vCPUs (AMD EPYC), summing to 66 s.", "Our DFT code, PBEsol+U single point (16 atoms, 168 k-points, spin-polarised): 26 s on 16 vCPUs (AMD EPYC).", "Our DFT code, PBEsol+U search for the lowest filling of the orbitals, 2 runs (16 atoms, 12 k-points, spin-polarised, light settings): 9 to 41 s each on 4 vCPUs (AMD EPYC).", "Our DFT code, PBEsol+U relaxation (16 atoms, 32 k-points, spin-polarised, 11 steps): 30 s on 16 vCPUs (AMD EPYC).", "Our DFT code, PBEsol+U single point with band energies, 2 runs (16 atoms, 168 k-points, spin-polarised): 30 s (bands at 52 k-points) and 33 s (bands at 155 k-points) on 16 vCPUs (AMD EPYC).", "Our DFT code, PBEsol+U DFPT permittivity and Born charges with their ground state (16 atoms, 40 k-points, further k-points of its own for the field's response, spin-polarised): 56 s on 16 vCPUs (AMD EPYC).", "phonopy, phonon spectrum and thermal properties from given force constants (8 atoms): 3 s on 4 vCPUs (AMD EPYC).", "phonopy, phonon density of states from given force constants (8 atoms): 3 s on 4 vCPUs (AMD EPYC).", "Together these used 28 vCPU-hours."]}}